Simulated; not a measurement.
{"formula": "LaZnGa3", "space_group": "I-4m2", "property": "relaxed structure and formation energy", "method": {"name": "r²SCAN", "program": "dft", "known_error": "On alloys and other crystals with few anions or none in our tests, it missed measured formation enthalpies by 0.05 eV per atom and volumes by 1.5% on average. Its competing phases and elements may have used any of our builds. Put on one zero, their energies agreed within 0.13 meV per atom in nine of ten, but about one magnetic run in fifty ended in another state."}, "notes": ["A learned potential took the relaxation's first steps, and DFT finished it. No distortion of lower symmetry was looked for, except any that an order of spins or orbitals brings, so the crystal may be unstable against one.", "The hull is built from a list of measured and predicted phases of these elements, in the same method. Most of those were relaxed by a learned potential and then loosely by DFT, which in a few left the potential's cell as it was.", "The states at the Fermi level are averaged over about 0.1 eV.", "A label such as Ga1 counts that element's sites, in the structure's order.", "The formation energy is relative to double hcp La, hcp Zn and α-Ga."], "structure": {"cell": {"a": 4.349, "c": 10.472}, "sites": [["La", "2a", 0, 0, 0], ["Zn", "2c", 0, 0.5, 0.25], ["Ga", "2d", 0, 0.5, 0.75], ["Ga", "4e", 0, 0, 0.3815]], "relaxed_in": "r²SCAN", "before_relaxation": {"source": "a calculated one from the Open Quantum Materials Database", "space_group": "I-4m2", "cell": {"a": 4.356, "c": 10.592}, "sites": [["La", "2a", 0, 0, 0], ["Zn", "2c", 0, 0.5, 0.25], ["Ga", "2d", 0, 0.5, 0.75], ["Ga", "4e", 0, 0, 0.3826]]}}, "values": {"formation_energy_eV_per_atom": -0.589, "energy_above_hull_meV_per_atom": 0, "cohesive_energy_eV_per_atom": 3.37, "band_gap_eV": 0.0, "states_at_fermi_level_per_eV_per_atom": 0.21, "unenhanced_sommerfeld_coefficient_mJ_per_K2_per_mol_of_atoms": 0.49, "density_g_per_cm3": 6.93, "volume_Å3_per_atom": 19.81, "magnetic_order": "none", "dimensions_of_bonding": 3, "is_polar": false, "nearest_neighbours_Å": {"Ga–Ga": 2.48, "Zn–Ga": 2.57, "La–Ga": 3.32}, "neighbours": {"La": "12 Ga (8 at 3.32 and 4 at 3.40 Å) and 4 Zn at 3.40 Å", "Zn": "8 Ga (4 at 2.57 and 4 at 3.08 Å) and 4 La at 3.40 Å [distorted cuboctahedron]", "Ga1": "4 Ga at 2.57 Å, 4 Zn at 3.08 Å and 4 La at 3.40 Å [distorted cuboctahedron]", "Ga2": "3 Ga (1 at 2.48 and 2 at 2.57 Å), 2 Zn at 2.57 Å and 4 La at 3.32 Å"}, "lowest_mixture_of_other_formulas": [{"formula": "La2ZnGa7", "space_group": "P-4m2", "share_of_atoms": 0.5, "formation_energy_eV_per_atom": -0.574, "structure_is_from": "Alexandria"}, {"formula": "La2Zn3Ga5", "space_group": "Ibam", "share_of_atoms": 0.5, "formation_energy_eV_per_atom": -0.589, "structure_is_from": "Alexandria"}], "energy_above_that_mixture_meV_per_atom": -8}, "notes_on_the_results": {"notes": ["Another structure of this formula, one from Alexandria in space group I4mm, lies 1 meV per atom above the crystal, which counts as a tie, and has nearly the same volume.", "No lower state came from starting with parallel spins.", "Its electrons could fill whole bands, but these overlap the next by at least 0.81 eV."]}, "run_times": {"relaxation_and_ground_state": ["The learned potential PET-MAD, first guess at the structure, which DFT may not use (5 atoms): 9 s on 4 vCPUs (AMD EPYC).", "r²SCAN single point, 5 runs (5 atoms): from 9 s (400 k-points, light settings) to 19 s (400 k-points, spin-polarised, light settings) on 4 vCPUs (Intel Xeon), summing to 74 s.", "r²SCAN relaxation (5 atoms, 400 k-points, 5 steps): 21 s on 4 vCPUs (Intel Xeon).", "r²SCAN single point with band energies (5 atoms, 512 k-points, bands at 199 k-points): 25 s on 4 vCPUs (Intel Xeon).", "Together these used 8.6 vCPU-minutes."]}}